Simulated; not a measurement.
{"formula": "MnB4O7", "space_group": "Cmcm", "property": "surface energy and band edges", "of": {"face": "(1 0 0)", "termination": "O, with B at 0.84 Å beneath it as cut"}, "method": {"name": "r²SCAN+U (U = 1.7 eV on Mn) on a slab", "program": "dft", "known_error": "Magnets with a gap are untested, and on ten faces of other crystals ionisation energies were on average 0.8 eV too low in r²SCAN and 0.4 eV off in HSE06, and up to 1.7 and 1.1 too low. No slab in those tests had a U."}, "notes": ["The slab was started in the crystal's magnetic order, and no other was tried at the face.", "The band edges are the crystal's own, and leave out the face's states in the gap.", "The moments are sizes, for each element's outermost atoms, however deep those lie. Each is within a sphere whose radius is about 0.4 of its atom's shortest bond, so a change in that bond at the face changes the value by that alone.", "The cut isn't flat, but goes round some atoms.", "The cut breaks 11.6 B–O (1.58 Å) bonds per nm², for the two new faces together.", "With a U, the d or f electrons at a face may have several states, and no other was sought.", "The slab is bare and stoichiometric. A learned potential (PET-OMat) chose its cut and starting positions, from which r²SCAN+U relaxed it, with its middle held. A reconstruction may have been missed.", "The remaining notes are on the crystal's structure and ground state.", "A real form can lie above another if it is made at high pressure or temperature. DFT can also misrank two forms, as r²SCAN puts rutile above anatase, and hcp Co above bcc.", "In our tests on oxides of divalent Mn or Ni, the gap in r²SCAN with a U was mostly too narrow, by up to 1.8 eV.", "r²SCAN+U can choose the wrong magnetic order, or give one to a crystal that really has none."], "structure": {"cell": {"a": 10.888, "b": 6.65, "c": 5.191}, "sites": [["Mn", "4c", 0, 0.2223, 0.25], ["B", "8e", 0.293, 0, 0], ["B", "8g", 0.1194, 0.7966, 0.25], ["O", "4c", 0, 0.9015, 0.25], ["O", "8g", 0.2156, 0.9737, 0.25], ["O", "16h", 0.1331, 0.3223, 0.5234]], "relaxed_in": "r²SCAN+U (U = 1.7 eV on Mn)", "starting_structure": "a calculated one from the Materials Project", "slab": {"atoms": 144, "thickness_A": 16.3, "surface_cell": {"a": 6.65, "b": 10.38, "gamma": 90.0}}}, "values": {"surface_energy_J_per_m2": 0.91, "ionisation_energy_eV": 9.21, "electron_affinity_eV": 3.84, "gap_at_face_eV": 4.74, "filled_surface_states_above_valence_top_eV": 0.63, "tensile_surface_stress_averaged_over_directions_N_per_m": 2.3, "outer_atoms_move_out_from_slab_middle_A": {"O": 0.05}, "moment_within_spheres_of_topmost_atoms_μB": {"Mn": 4.19}, "their_moment_within_spheres_in_the_crystal_μB": {"Mn": 4.23}}, "ground_state": {"method": "r²SCAN+U", "program": "dft", "energy_above_hull_meV_per_atom": 31, "magnetic_order": "antiferromagnetic"}, "notes_on_the_results": {"notes": ["A calculation of the band edges in HSE06 failed.", "The remaining notes are on the crystal's structure and ground state.", "The crystal lies 31 meV per atom above another structure of this formula, one from the Materials Project in space group Pbca."]}, "run_times": {"this_property": ["The learned potential PET-OMat, first guess at the structure, which DFT may not use (48 atoms): 15 s on 4 vCPUs (Intel Xeon).", "The learned potential PET-OMat, screening and relaxations of candidate slabs, 5 runs: from 9 s (at most 96 atoms) to 9.8 min (at most 200 atoms, 8 faces) on 16 vCPUs, summing to 22 min.", "r²SCAN+U relaxation in a fixed cell, 6 runs (spin-polarised, cell with vacuum): from 54 s (96 atoms, 6 k-points, 5 steps) to 7.1 min (288 atoms, 4 k-points, 5 steps) on 16 vCPUs (AMD EPYC), summing to 16 min.", "r²SCAN+U single point, 12 runs (spin-polarised): from 15 s (48 atoms, 32 k-points) to 4.0 min (288 atoms, 4 k-points, cell with vacuum) on 16 vCPUs (AMD EPYC), summing to 15 min.", "r²SCAN+U single point with band energies, 5 runs (spin-polarised): from 10 s (48 atoms, 18 k-points, bands at 1 k-point) to 9.3 min (288 atoms, 4 k-points, bands at 12 k-points, cell with vacuum) on 16 vCPUs (AMD EPYC), summing to 16 min.", "HSE06 single point (48 atoms, 18 k-points, spin-polarised): 39 s on 16 vCPUs (AMD EPYC).", "HSE06 single point, unfinished, 2 runs (96 atoms, 4 k-points, spin-polarised, cell with vacuum): 7.5 h each on 16 vCPUs (AMD EPYC).", "HSE06 single point (192 atoms, 4 k-points, spin-polarised, cell with vacuum): 5.8 h on 32 vCPUs (Intel Xeon).", "Together these used 445 vCPU-hours.", "These runs were for 3 cuts of its faces together."]}}